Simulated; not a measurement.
{"material": "amorphous Si₉₁Sr₉ oxynitride with 22% N", "family": "silicate glasses and oxynitrides", "design": {"base": "Si", "second": "Sr", "second_percent": 9, "third": null, "third_percent": 0, "fourth": null, "fourth_percent": 0, "nitrogen": 22}, "nominal_atomic_percent": {"N": 13.91, "O": 49.33, "Si": 33.45, "Sr": 3.31}, "method": "One cell of this glass, which learned potentials quenched from the melt and DFT then relaxed. One cell's values scatter about the glass's. Springs kept the hot anions from pairing. So fast a quench leaves more disorder than a real glass has, and the composition may really crystallise or unmix. VASP then calculated the cells in r²SCAN+rVV10 at one k-point, without spin. A cell counts as relaxed if no force is over 0.15 eV/Å. A learned potential proposes how the ions follow a strain or a field, and directions in which it slides are pinned. That can leave one cell's modulus a fifth too high. The moduli are Voigt's averages, an upper bound. Neighbours are counted within 1.32 times the cation's usual distance to its three nearest anions, and their means are over the cations. The mean bond length averages each kind of bond's median. The formation energy is from the elements' crystals and molecules, whose runs had their own cutoff and k-meshes, with no correction. The electrons' responses are plain r²SCAN's. The spectrum is of independent electrons on a finer mesh, with the empty bands raised by HSE06's shift. Tauc's line is fitted where α is 30,000 to 200,000 per cm, and no gap is given where it ends well below the cells' lowest transitions. The index is at 633 nm, from ε∞ in a finite field, with that spectrum's dispersion.", "check_against_measurements": {"summary": "Against measurements on dense films and bulk glasses of oxides and oxynitrides, this method's mean error, and its root-mean-square error in a change, were: density 1% low and 5% (45 cases); Young's modulus 18% low and 21% (29 cases); index 1% high and 3% (34 cases); dielectric constant κ 3% low and 37% (76 cases); Tauc gap 13% low and 23% (31 cases, and 1 with no value). Over amorphous materials of all sorts, they were 1% high and 2% for 50 bond lengths, and 1% high and 13% for 53 coordination numbers. No formation energy or thermal conductivity was compared.", "properties": {"density": {"bar": "met", "least_change_taken_as_resolved": "12%"}, "Young's modulus": {"bar": "missed, with an error in a change of 21% (23% among films), against a bar of 11% and 64% for predicting no change", "least_change_taken_as_resolved": "26%"}, "refractive index": {"bar": "missed, with an error in a change of 4.1% among films, against a bar of 3.5% and 19% for predicting no change", "least_change_taken_as_resolved": "7%"}, "dielectric constant κ": {"bar": "missed, with an error in a change of 37% (45% among films), against a bar of 15% and 90% for predicting no change", "least_change_taken_as_resolved": "57%"}, "Tauc gap": {"bar": "missed, with an error in a change of 23%, against a bar of 9% and 39% for predicting no change", "least_change_taken_as_resolved": "26%"}, "mean bond length": {"bar": "missed, with an error in a change of 2.7% among films, against a bar of 2% and 22% for predicting no change", "least_change_taken_as_resolved": "4%"}, "mean coordination number": {"bar": "missed, with an error in a change of 13% (15% among films), against a bar of 10% and 69% for predicting no change", "least_change_taken_as_resolved": "17%"}}}, "atoms_in_the_cell": {"N": 14, "O": 49, "Si": 33, "Sr": 4}, "density_g_per_cm3": 2.655, "youngs_modulus_gpa": 90.365, "mean_coordination": 4.189, "mean_bond_length_angstrom": 1.82, "formation_energy_ev_per_atom": -2.499, "bulk_modulus_gpa": 60.124, "shear_modulus_gpa": 36.16, "failures": [], "structure_from_the_learned_potential": {"cubic_cell_side_angstrom": 11.223, "positions_angstrom": {"N": [[7.519, 10.61, 3.853], [2.533, 0.901, 8.148], [2.45, 2.925, 5.125], [11.162, 7.438, 3.933], [8.137, 2.688, 4.664], [7.159, 7.782, 4.505], [0.12, 8.593, 6.751], [5.016, 0.137, 5.168], [0.412, 2.107, 6.902], [9.354, 9.255, 5.477], [5.816, 2.52, 0.46], [3.576, 10.003, 9.989], [2.646, 8.368, 8.059], [6.138, 5.92, 2.524]], "O": [[10.126, 11.094, 7.42], [9.494, 1.055, 11.116], [4.893, 10.712, 7.724], [5.979, 5.662, 7.746], [8.65, 5.507, 0.89], [4.919, 7.674, 9.39], [6.804, 9.658, 6.321], [4.978, 3.673, 6.183], [3.882, 5.729, 1.25], [8.789, 7.483, 10.464], [0.57, 4.657, 6.049], [3.712, 9.082, 1.272], [2.251, 3.789, 7.941], [8.551, 3.392, 10.814], [5.603, 3.521, 9.016], [0.478, 10.064, 4.584], [10.949, 2.948, 4.302], [3.086, 5.472, 6.154], [10.465, 7.409, 1.219], [3.901, 7.349, 3.348], [9.709, 1.022, 3.236], [7.017, 1.028, 6.741], [5.343, 9.561, 3.139], [3.125, 0.42, 0.873], [1.438, 0.464, 2.83], [5.427, 1.03, 2.748], [7.26, 1.51, 9.606], [2.024, 4.799, 10.974], [4.164, 4.707, 3.837], [10.893, 4.101, 0.405], [0.062, 7.986, 9.327], [5.557, 10.866, 0.539], [2.675, 7.345, 10.679], [0.942, 9.113, 2.058], [9.134, 3.428, 2.317], [1.515, 6.547, 1.771], [7.62, 0.877, 1.649], [9.031, 8.842, 8.251], [7.898, 7.797, 1.779], [2.84, 9.705, 3.742], [0.999, 2.61, 9.758], [9.495, 10.317, 1.707], [4.662, 1.183, 9.668], [9.707, 2.081, 8.774], [1.565, 2.501, 1.083], [0.536, 0.096, 0.451], [9.951, 9.833, 10.465], [1.139, 6.229, 7.941], [7.437, 3.508, 7.134]], "Si": [[9.357, 4.046, 0.831], [10.203, 10.919, 0.36], [3.614, 4.112, 5.324], [1.655, 0.912, 1.272], [7.052, 7.18, 3.026], [1.08, 3.492, 11.107], [8.027, 2.244, 6.274], [8.981, 7.086, 0.811], [6.058, 1.045, 1.207], [10.06, 1.509, 7.288], [1.758, 5.076, 7.062], [8.564, 0.032, 2.67], [4.011, 10.399, 0.334], [10.931, 8.614, 5.047], [0.808, 3.145, 5.498], [3.812, 0.09, 8.841], [9.497, 2.56, 3.707], [1.057, 7.859, 7.994], [1.333, 10.122, 3.234], [9.905, 9.524, 7.06], [1.613, 2.287, 8.241], [4.487, 5.93, 2.768], [8.737, 1.969, 10.044], [0.386, 7.576, 2.365], [5.806, 11.012, 3.769], [9.793, 8.488, 9.633], [7.748, 9.276, 4.985], [2.464, 6.162, 0.523], [5.934, 11.066, 6.512], [5.822, 2.22, 10.023], [3.928, 8.89, 2.859], [5.963, 4.103, 7.46], [3.442, 8.314, 9.54]], "Sr": [[6.022, 5.796, 10.231], [5.017, 7.649, 6.889], [6.386, 3.434, 3.063], [2.581, 0.394, 5.693]]}}, "structure_relaxed_by_dft": {"cubic_cell_side_angstrom": 11.219, "positions_angstrom": {"N": [[7.455, 10.633, 3.897], [2.515, 0.91, 8.107], [2.496, 2.898, 5.127], [11.17, 7.448, 3.92], [8.235, 2.765, 4.708], [7.057, 7.797, 4.541], [0.092, 8.564, 6.742], [4.978, 0.142, 5.257], [0.441, 2.179, 6.931], [9.289, 9.185, 5.538], [5.764, 2.579, 0.493], [3.579, 10.043, 9.978], [2.582, 8.533, 8.005], [6.196, 5.879, 2.556]], "O": [[10.214, 11.119, 7.26], [9.03, 0.341, 10.696], [4.993, 10.86, 7.862], [5.988, 5.684, 7.661], [8.575, 5.357, 0.688], [4.925, 7.773, 9.134], [6.769, 9.65, 6.374], [5.048, 3.619, 6.134], [3.971, 5.805, 1.196], [8.8, 7.509, 10.506], [0.672, 4.685, 6.035], [3.668, 9.059, 1.275], [2.383, 3.79, 7.915], [8.675, 2.956, 11.016], [5.519, 3.619, 9.018], [0.37, 10.085, 4.58], [11.025, 2.906, 4.305], [3.221, 5.443, 6.051], [10.502, 7.109, 1.236], [3.965, 7.321, 3.37], [9.676, 1.017, 3.235], [7.124, 0.993, 6.693], [5.233, 9.628, 3.18], [2.877, 0.346, 0.837], [1.39, 0.492, 2.889], [5.372, 1.092, 2.808], [7.072, 1.583, 9.505], [2.052, 4.887, 10.981], [4.201, 4.629, 3.744], [10.909, 4.136, 0.356], [0.03, 7.688, 9.227], [5.426, 10.942, 0.587], [2.794, 7.368, 10.569], [0.755, 9.189, 2.0], [9.226, 3.481, 2.367], [1.665, 6.732, 1.756], [7.563, 0.967, 1.697], [9.141, 9.053, 8.44], [8.029, 7.672, 1.867], [2.709, 9.611, 3.719], [1.073, 2.677, 9.769], [9.338, 10.265, 1.738], [4.441, 1.362, 9.764], [9.64, 1.993, 8.795], [1.634, 2.611, 1.136], [0.162, 0.514, 0.605], [10.516, 9.505, 10.745], [1.459, 6.264, 7.879], [7.434, 3.492, 7.208]], "Si": [[9.396, 3.946, 0.816], [10.098, 10.776, 0.386], [3.704, 4.057, 5.24], [1.513, 1.018, 1.342], [7.089, 7.139, 3.076], [1.137, 3.566, 11.124], [8.019, 2.29, 6.281], [8.998, 6.929, 0.802], [5.98, 1.104, 1.25], [10.123, 1.518, 7.32], [1.926, 5.058, 6.995], [8.484, 0.054, 2.698], [3.897, 10.41, 0.365], [10.88, 8.609, 5.032], [0.868, 3.158, 5.494], [3.807, 0.164, 8.877], [9.565, 2.563, 3.717], [1.053, 7.826, 7.943], [1.225, 10.124, 3.22], [9.903, 9.532, 7.087], [1.668, 2.34, 8.262], [4.541, 5.913, 2.741], [8.595, 1.708, 9.998], [0.385, 7.581, 2.338], [5.737, 11.048, 3.821], [9.918, 8.427, 9.724], [7.686, 9.28, 5.013], [2.543, 6.255, 0.49], [5.949, 11.085, 6.573], [5.7, 2.319, 10.049], [3.874, 8.863, 2.868], [5.952, 4.114, 7.453], [3.48, 8.404, 9.45]], "Sr": [[5.919, 5.919, 10.148], [5.086, 7.604, 6.665], [6.52, 3.454, 2.991], [2.533, 0.367, 5.649]]}}, "run_times": ["melt and quench on the learned potential PET-MAD-S 1.6 (with VASP's single points, to correct its pressure), 6 runs (100 to 101 atoms): 5,862 to 7,423 s each on 4 vCPUs (AMD EPYC).", "r²SCAN+rVV10 relaxation in VASP, 6 runs (100 to 101 atoms): 338 to 11,086 s each on 16 vCPUs (AMD EPYC).", "r²SCAN response to a field in VASP, 4 runs (100 to 101 atoms): 1,685 to 4,202 s each on 16 vCPUs (AMD EPYC).", "r²SCAN+rVV10 force constants in VASP, 4 runs (100 to 101 atoms): 456 to 680 s each on 16 vCPUs (AMD EPYC).", "r²SCAN+rVV10 elastic constants in VASP, 6 runs (100 to 101 atoms): 902 to 1,558 s each on 16 vCPUs (AMD EPYC, Intel Xeon).", "HSE06 levels in VASP, 4 runs (100 to 101 atoms): 122 to 215 s each on 16 vCPUs (AMD EPYC).", "r²SCAN optical spectrum in VASP, 4 runs (100 to 101 atoms): 498 to 819 s each on 16 vCPUs (AMD EPYC)."]}